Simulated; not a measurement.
{"formula": "PrTa3O9", "space_group": "P2_1/m", "property": "large polarons", "method": {"name": "r²SCAN, by Fröhlich's model and Feynman's solution of it, from the band masses, the Born charges and the vibrations at Γ", "program": "our DFT code", "known_error": "In our tests on six simple semiconductors and halides, the electrons' coupling lay within 20% of the value that follows from measurements in five (listed by Devreese, arXiv:cond-mat/0004497) and was half of it in CuCl (whose measured phonon we took from memory), and holes, edges of d or f bands and compounds of Pb, Bi or Po weren't tested; none of those tests used our PAW files with 4f in the core."}, "notes": ["The values leave out spin–orbit coupling.", "The remaining notes are on the crystal's structure and ground state.", "Pr is calculated as trivalent, with its 4f electrons held in the core, so their moment and levels are left out. Its PAW file is pslibrary's, regenerated with an added f projector that was set by agreement with VASP.", "Pr's filled 4f level can really lie above the anions' bands, and narrow the gap greatly.", "The gap in r²SCAN is usually too narrow, unless a real 4f level lies inside it.", "The ground state's values with spin–orbit coupling are our DFT code's without it, plus the changes that VASP finds in r²SCAN, since our DFT code can't add it with our PAW files that hold 4f electrons in the core."], "structure": {"cell": {"a": 5.44, "b": 7.571, "c": 8.215, "beta": 92.42}, "sites": [["Pr", "2e", 0.0331, 0.25, 0.4337], ["Ta", "2a", 0, 0, 0], ["Ta", "4f", 0.4743, 0.0072, 0.6995], ["O", "2e", 0.0831, 0.25, 0.9856], ["O", "2e", 0.3565, 0.25, 0.6623], ["O", "2e", 0.4452, 0.25, 0.3115], ["O", "4f", 0.1561, 0.5535, 0.7876], ["O", "4f", 0.2681, 0.5367, 0.4672], ["O", "4f", 0.316, 0.5476, 0.1223]], "relaxed_in": "r²SCAN", "starting_structure": "a measured one from the Crystallography Open Database"}, "values": {"electron_frohlich_coupling": null, "electron_polaron_binding_meV": null, "electron_polaron_mass_m_e": null, "hole_frohlich_coupling": null, "hole_polaron_binding_meV": null, "hole_polaron_mass_m_e": null, "mean_longitudinal_polar_phonon_meV": null}, "ground_state": {"method": "r²SCAN", "program": "our DFT code", "energy_above_hull_meV_per_atom": 0, "magnetic_order_without_4f_moments": "none"}, "notes_on_the_results": {"notes": ["A vibration at Γ is imaginary, at 59i cm⁻¹, so the crystal would distort. That vibration's kinetic energy is 89% Ta. The model can't be solved with that vibration. ε∞, which doesn't depend on the vibrations, is 4.85."]}, "run_times": {"this_property": ["Our DFT code, r²SCAN DFPT Γ-point phonons, permittivity and Born charges with their ground state (26 atoms, 24 k-points, 96-point k-mesh for the field's response in a reduced basis): 8.8 min on 16 vCPUs (AMD EPYC).", "Our DFT code, r²SCAN single point with band energies, 2 runs (26 atoms, 24 k-points): 10 s (bands at 105 k-points) and 34 s (bands at 392 k-points) on 16 vCPUs.", "Our DFT code, r²SCAN single point with band energies, 6 runs (26 atoms, 24 k-points): from 24 s (bands at 10 k-points) to 32 s (bands at 15 k-points) on 4 vCPUs (Intel Xeon), summing to 2.9 min.", "Together these used 2.7 vCPU-hours."]}}